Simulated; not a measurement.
{"formula": "Y4Sb3", "space_group": "I-43d", "property": "surface energy and work function", "of": {"face": "(1 0 0)", "terminations": ["half a plane of Y, with Sb at 0.48 Å beneath it as cut", "half a plane of Y, with 2 Sb at 0.66 Å beneath it as cut"]}, "method": {"name": "r²SCAN+rVV10 on a slab", "program": "dft", "known_error": "In our r²SCAN tests on four faces of Fe and Ni, work functions were 0.25 to 1.0 eV too low, and Fe's mean surface energy matched measurement; other magnets' are untested."}, "notes": ["The slab was started in the crystal's magnetic order, and no other was tried at the face.", "The surface stress is rough: in our test on one face of a metal, it went from 0.8 to 1.9 N/m with the mesh and the thickness.", "The cut leaves half of one plane on each side, and a face that ends in a whole plane can have very different values.", "The cut breaks 18.9 Y–Sb (3.08 to 3.29 Å) and 5.9 Y–Y (3.52 Å) bonds per nm², for the two new faces together.", "The slab's two sides differ, so its energy and stress are their means, and any pair of numbers is in the order of the terminations.", "The slab is bare and stoichiometric. A learned potential (PET-OMat) chose its cut and starting positions, from which r²SCAN+rVV10 relaxed it, with its middle held. A reconstruction may have been missed, and no other thickness was tried.", "The values leave out spin–orbit coupling."], "caution": "Some of these results are doubtful; see the notes after them.", "values": {"mean_surface_energy_J_per_m2": 1.06, "work_function_eV": [3.12, 3.51], "mean_tensile_surface_stress_averaged_over_directions_N_per_m": 0.3, "outer_atoms_move_out_from_slab_middle_A": [{"Y": -0.34}, {"Y": -0.93}]}, "structure": {"cell": {"a": 9.19}, "sites": [["Y", "16c", 0.0724, 0.0724, 0.0724], ["Sb", "12a", 0.375, 0, 0.25]], "relaxed_in": "r²SCAN+rVV10", "starting_structure": "a calculated one from the Materials Project", "slab": {"atoms": 84, "thickness_A": 13.8, "surface_cell": {"a": 9.19, "b": 18.38, "gamma": 90.0}}}, "ground_state": {"method": "r²SCAN+rVV10", "program": "dft", "energy_above_hull_meV_per_atom": 34, "magnetic_order": "ferromagnetic"}, "notes_on_the_results": {"notes": ["Relaxing forms new Y–Sb bonds of 3.17 Å in place of severed ones.", "It moves Y atoms by up to 2.0 Å, so the values are of a face that has rearranged, and may no longer end as it was cut.", "Another cut of this face gives 1.08 J/m², as the mean of its two sides.", "Another cut of this face gives 1.15 J/m².", "The remaining notes are on the crystal's structure and ground state.", "DFT often gives a metal weak moments that the real one lacks, so this one's may not be real."]}, "run_times": {"this_property": ["The learned potential PET-OMat, first guess at the structure, which DFT may not use (14 atoms): 9 s on 4 vCPUs (Intel Xeon).", "The learned potential PET-OMat, screening and relaxations of candidate slabs, 3 runs (at most 96 atoms): from 50 s (1 face) to 2.4 min (8 faces) on 16 vCPUs (AMD EPYC), summing to 4.5 min.", "r²SCAN+rVV10 relaxation in a fixed cell, 6 runs (spin-polarised, cell with vacuum): from 3.2 min (42 atoms, 16 k-points, 5 steps) to 12 min (56 atoms, 15 k-points, 5 steps) on 16 vCPUs (AMD EPYC), summing to 42 min.", "r²SCAN+rVV10 relaxation in a fixed cell, 2 runs (84 atoms, spin-polarised, cell with vacuum): 5.2 min (8 k-points, 5 steps) and 8.1 min (9 k-points, 6 steps) on 32 vCPUs (AMD EPYC).", "r²SCAN+rVV10 single point, 14 runs (spin-polarised): from 2.0 min (14 atoms, 490 k-points) to 15 min (84 atoms, 18 k-points, cell with vacuum) on 16 vCPUs (AMD EPYC), summing to 99 min.", "Together these used 46 vCPU-hours.", "These runs were for 8 cuts of its faces together."]}}